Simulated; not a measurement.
{"material": "TaB on β-Ga₂O₃(001)", "family": "contacts to zinc oxide and gallium oxide", "design": {"semiconductor": "beta-Ga2O3", "face": "(001)", "contact": "TaB"}, "name": "TaB on β-Ga₂O₃(001)", "semiconductor": "beta-Ga2O3", "semiconductor_face": "(001)", "contact": "TaB", "contact_structure": "relaxed from COD 2310099", "contact_space_group": "Cmcm", "spin": "none, so any magnetic order is left out", "terminating_element": null, "segregated_element": null, "method": "Periodic cells of alternating semiconductor and contact, each with two interfaces and its own orientation of the contact, which takes the strain. The learned potential PET-MAD chose each cell's endings and arrangement. The DFT code then relaxed all but the semiconductor's middle in r²SCAN (PAW, 480 eV). A barrier joins r²SCAN's Fermi level to the bulk's HSE06 band edges through the electrostatic potential in that middle. It and the interface energy are means of the cell's two interfaces. The interface energy is against the bulk semiconductor and the strained contact, whose strain energy is the learned potential's, at the chemical potentials given, which are in the middle of any range that is left free, and against the pure element for any added atoms. That with no reservoir has each cell at the potentials that favour it least, of those that the two crystals allow. A relaxation has settled once its forces are under 0.12 eV/Å and the next step promises under 0.03 eV, or once they are under 0.35 eV/Å and two steps have gained under 0.03 eV.", "check_against_measurements": {"summary": "This method failed its comparison with measurements on such contacts. Against published electron barriers of 28 contacts on ZnO and β-Ga₂O₃, it was 0.57 eV off (root mean square), and 0.28 eV too low on average. The difference between two contacts was 0.75 eV off, which is worse than the 0.25 eV of predicting none, as it makes barriers vary with the metal far more than measured ones do. Compounds and interface energies are unchecked. That comparison came before the search was made to favour stoichiometric faces, and a rerun of most of its cases was still worse than predicting none. The calculated gaps of ZnO and β-Ga₂O₃ are only 2.50 and 4.19 eV, against a measured 3.35 (as quoted in Allen's thesis, University of Canterbury, 2008) and 4.88 (as quoted by Mock et al., Physical Review B 96, 245205, 2017), so hole barriers are probably too low. So these values are this method's, and aren't known to be a real contact's.", "properties": {}}, "notes": ["with one cell, the barrier is that of the arrangement found, and another search could give a different one", "every interface is clean and at 0 K; the search lets the outer 3 to 4 Å of each crystal mix, which for a reactive metal can take up most or all of the contact, as that may be only 11 Å thick", "the search is short and can miss the lowest arrangement, and the barriers have no image lowering or band bending", "the k-mesh is shifted to leave out the zone's centre, so states at a band's very edge aren't sampled; a negative barrier means that the Fermi level lies in the band, and its size is rough", "in choosing the cells, any more or less O than a stoichiometric face has was priced at whichever end of the semiconductor's range of chemical potentials favours it least"], "caution": "Some of these results are doubtful; see the notes after them.", "electron_barrier_eV": -0.05, "hole_barrier_eV": 4.23, "hse06_band_gap_eV": 4.19, "interface_energy_J_per_m2": 2.21, "interface_energy_with_no_reservoir_J_per_m2": 3.23, "values_are": "means over the cells", "cells_without_a_result": 0, "barrier_standard_error_eV": 0.27, "barrier_standard_error_is": "from the 0.27 eV by which such a contact's cells usually scatter", "chemical_potentials_against_the_elements_eV": {"Ga": -2.61, "O": -1.74, "Ta": -0.88, "B": -0.88}, "cells": [{"contact_face": "(110)", "contact_strains_percent": [-1.8, -2.9], "area_angstrom2": 55.9, "formula": "B32Ga48O72Ta40", "electron_barrier_eV": -0.05, "hole_barrier_eV": 4.23, "interface_energy_J_per_m2": 2.21, "k_mesh": [4, 4, 1], "largest_force_eV_per_angstrom": 0.099, "relaxation_settled": true, "thickest_mixed_layer_angstrom": 0.0, "contact_atoms": 72, "contact_atoms_over_3.6_angstrom_from_the_semiconductors": 48, "structure_from_the_learned_potential": {"lattice_angstrom": [[4.557, 6.128, 0.0], [-4.557, 6.128, 0.0], [1.979, -1.917, 37.705]], "species": ["Ta", "Ta", "Ta", "Ta", "B", "B", "B", "B", "B", "B", "B", "B", "Ta", "Ta", "Ta", "Ta", "Ta", "Ta", "Ta", "Ta", "O", "O", "O", "Ga", "Ga", "Ga", "O", "O", "O", "Ga", "Ga", "Ga", "O", "O", "O", "O", "O", "O", "Ga", "Ga", "Ga", "O", "O", "O", "Ga", "Ga", "Ga", "O", "O", "O", "O", "O", "O", "Ga", "Ga", "Ga", "O", "O", "O", "Ga", "Ga", "Ga", "O", "O", "O", "O", "O", "O", "Ga", "Ga", "Ga", "O", "O", "O", "Ga", "Ga", "Ga", "O", "O", "O", "O", "O", "O", "Ga", "Ga", "Ga", "O", "O", "O", "Ga", "Ga", "Ga", "O", "O", "O", "O", "O", "O", "Ga", "Ga", "Ga", "O", "O", "O", "Ga", "Ga", "Ga", "O", "O", "O", "O", "O", "O", "Ga", "Ga", "Ga", "O", "O", "O", "Ga", "Ga", "Ga", "O", "O", "O", "O", "O", "O", "Ga", "Ga", "Ga", "O", "O", "O", "Ga", "Ga", "Ga", "O", "O", "O", "Ta", "Ta", "Ta", "Ta", "Ta", "Ta", "Ta", "Ta", "B", "B", "B", "B", "B", "B", "B", "B", "Ta", "Ta", "Ta", "Ta", "Ta", "Ta", "Ta", "Ta", "B", "B", "B", "B", "B", "B", "B", "B", "Ta", "Ta", "Ta", "Ta", "Ta", "Ta", "Ta", "Ta", "B", "B", "B", "B", "B", "B", "B", "B", "Ta", "Ta", "Ta", "Ta"], "cartesian_positions_angstrom": [[-1.744, 8.002, -15.301], [2.812, 4.945, -15.292], [2.803, 8.004, -15.288], [-1.749, 4.93, -15.286], [0.472, 4.946, -14.393], [0.469, 1.872, -14.365], [0.47, 8.016, -14.362], [0.475, 11.061, -14.35], [4.064, 6.478, -14.022], [-0.484, 6.481, -14.02], [-0.505, 3.383, -14.001], [-0.491, 9.529, -13.993], [1.696, 3.426, -13.182], [1.732, 6.504, -13.139], [-2.828, 6.463, -13.084], [1.723, 9.533, -13.08], [-0.542, 4.975, -12.282], [-0.642, 11.095, -12.268], [-0.659, 7.956, -12.207], [-0.529, 1.809, -12.177], [-3.904, 6.348, -11.204], [2.7, 6.453, -11.126], [-0.147, 6.358, -10.726], [1.47, 3.463, -10.481], [-1.73, 3.479, -10.286], [-0.02, 9.609, -10.159], [-1.598, 8.349, -10.054], [-0.15, 2.332, -9.991], [1.415, 8.518, -9.653], [1.489, 6.601, -9.578], [-0.0, 0.54, -9.363], [-1.447, 6.638, -9.285], [1.499, 4.696, -8.968], [-1.607, 4.742, -8.844], [-0.005, 10.894, -8.791], [3.004, 6.744, -8.184], [-3.042, 6.8, -8.161], [0.031, 6.724, -8.07], [3.029, 4.837, -7.448], [0.005, 4.812, -7.446], [-3.045, 4.83, -7.371], [-1.498, 9.04, -7.243], [-0.02, 2.907, -7.231], [1.516, 9.078, -7.053], [3.023, 8.073, -6.808], [1.521, 2.015, -6.793], [0.009, 8.087, -6.767], [-1.507, 5.207, -6.284], [-0.018, 11.356, -6.275], [1.523, 5.131, -6.308], [3.041, 7.594, -5.056], [-0.007, 7.588, -5.033], [-3.036, 7.627, -5.063], [-1.519, 4.751, -4.484], [0.0, 10.878, -4.484], [1.519, 4.751, -4.484], [-1.519, 9.885, -4.196], [0.0, 3.757, -4.196], [1.519, 9.885, -4.196], [-1.519, 7.976, -3.866], [0.0, 1.848, -3.866], [1.519, 7.976, -3.866], [-1.519, 6.085, -3.178], [0.0, 12.213, -3.178], [1.519, 6.085, -3.178], [3.038, 8.141, -2.462], [0.0, 8.141, -2.462], [-3.038, 8.141, -2.462], [3.038, 6.251, -1.775], [0.0, 6.251, -1.775], [-3.038, 6.251, -1.775], [3.038, 4.341, -1.445], [0.0, 4.341, -1.445], [-3.038, 4.341, -1.445], [-1.519, 3.348, -1.156], [0.0, 9.476, -1.156], [1.519, 3.348, -1.156], [-1.519, 6.604, -0.616], [0.0, 0.476, -0.616], [1.519, 6.604, -0.616], [-1.519, 2.88, 0.616], [0.0, 9.008, 0.616], [1.519, 2.88, 0.616], [-1.519, 6.136, 1.156], [0.0, 0.008, 1.156], [1.519, 6.136, 1.156], [3.038, 5.143, 1.445], [0.0, 5.143, 1.445], [-3.038, 5.143, 1.445], [-1.519, 9.361, 1.775], [0.0, 3.233, 1.775], [1.519, 9.361, 1.775], [-1.519, 7.471, 2.462], [0.0, 1.343, 2.462], [1.519, 7.471, 2.462], [-1.519, 3.399, 3.178], [0.0, 9.527, 3.178], [1.519, 3.399, 3.178], [3.038, 7.636, 3.866], [0.0, 7.636, 3.866], [-3.038, 7.636, 3.866], [3.038, 5.727, 4.196], [0.0, 5.727, 4.196], [-3.038, 5.727, 4.196], [-1.519, 4.734, 4.484], [0.0, 10.861, 4.484], [1.519, 4.734, 4.484], [-1.512, 8.025, 5.034], [-0.003, 1.889, 5.058], [1.517, 7.985, 5.064], [-1.502, 4.256, 6.274], [-0.013, 10.407, 6.284], [1.516, 4.351, 6.308], [-1.528, 7.525, 6.768], [1.518, 7.468, 6.792], [0.015, 1.411, 6.809], [-3.034, 6.534, 7.054], [3.058, 6.576, 7.232], [-0.021, 6.57, 7.241], [-3.032, 4.654, 7.37], [3.032, 4.672, 7.448], [0.01, 4.646, 7.447], [-1.548, 8.886, 8.07], [1.523, 8.814, 8.157], [0.033, 2.74, 8.185], [-1.515, 4.718, 8.787], [0.087, 10.871, 8.843], [1.537, 4.786, 8.967], [-0.07, 8.977, 9.286], [-1.523, 2.816, 9.361], [1.552, 2.881, 9.58], [-2.933, 7.089, 9.651], [3.188, 7.152, 9.994], [0.084, 7.262, 10.048], [-1.492, 6.005, 10.152], [-4.346, 6.003, 10.286], [1.568, 6.018, 10.484], [-1.368, 9.252, 10.725], [0.351, 3.033, 11.133], [-2.164, 3.143, 11.203], [-0.976, 1.552, 12.18], [-0.853, 7.661, 12.202], [-0.87, 4.524, 12.267], [-0.972, 10.644, 12.287], [1.318, 9.156, 13.082], [-3.24, 6.085, 13.09], [1.314, 2.988, 13.145], [1.349, 6.066, 13.183], [-1.023, 6.09, 13.991], [3.548, 6.109, 14.0], [-1.027, 9.139, 14.02], [-1.02, 3.014, 14.022], [-1.987, 4.558, 14.351], [-1.983, 7.604, 14.364], [2.574, 7.622, 14.367], [2.571, 4.546, 14.398], [0.236, 10.688, 15.286], [0.24, 1.487, 15.289], [0.233, 4.546, 15.293], [0.231, 7.616, 15.299], [-2.086, 3.023, 16.183], [-2.081, 6.084, 16.188], [-2.077, 9.142, 16.203], [2.478, 6.086, 16.199], [0.138, 9.15, 17.119], [-4.42, 6.085, 17.116], [0.134, 3.019, 17.12], [0.134, 6.084, 17.118], [-0.822, 7.615, 17.489], [-0.821, 10.681, 17.486], [-0.823, 1.492, 17.484], [-0.826, 4.552, 17.485], [-3.164, 7.615, 18.408], [1.392, 4.552, 18.405], [1.393, 7.618, 18.406], [-3.163, 4.553, 18.406], [-0.928, 3.021, 19.301], [-0.927, 6.084, 19.301], [-0.925, 9.15, 19.302], [3.631, 6.087, 19.299], [1.293, 9.15, 20.222], [-3.267, 6.082, 20.223], [1.288, 3.021, 20.221], [1.29, 6.087, 20.218], [0.333, 7.619, 20.588], [0.333, 10.684, 20.588], [0.33, 1.489, 20.59], [0.33, 4.553, 20.588], [-2.012, 7.616, 21.51], [2.543, 4.559, 21.505], [2.547, 7.618, 21.52], [-2.005, 4.551, 21.525]]}, "structure_relaxed_in_r2scan": {"lattice_angstrom": [[4.557, 6.128, 0.0], [-4.557, 6.128, 0.0], [1.843, -1.902, 37.768]], "species": ["Ta", "Ta", "Ta", "Ta", "B", "B", "B", "B", "B", "B", "B", "B", "Ta", "Ta", "Ta", "Ta", "Ta", "Ta", "Ta", "Ta", "O", "O", "O", "Ga", "Ga", "Ga", "O", "O", "O", "Ga", "Ga", "Ga", "O", "O", "O", "O", "O", "O", "Ga", "Ga", "Ga", "O", "O", "O", "Ga", "Ga", "Ga", "O", "O", "O", "O", "O", "O", "Ga", "Ga", "Ga", "O", "O", "O", "Ga", "Ga", "Ga", "O", "O", "O", "O", "O", "O", "Ga", "Ga", "Ga", "O", "O", "O", "Ga", "Ga", "Ga", "O", "O", "O", "O", "O", "O", "Ga", "Ga", "Ga", "O", "O", "O", "Ga", "Ga", "Ga", "O", "O", "O", "O", "O", "O", "Ga", "Ga", "Ga", "O", "O", "O", "Ga", "Ga", "Ga", "O", "O", "O", "O", "O", "O", "Ga", "Ga", "Ga", "O", "O", "O", "Ga", "Ga", "Ga", "O", "O", "O", "O", "O", "O", "Ga", "Ga", "Ga", "O", "O", "O", "Ga", "Ga", "Ga", "O", "O", "O", "Ta", "Ta", "Ta", "Ta", "Ta", "Ta", "Ta", "Ta", "B", "B", "B", "B", "B", "B", "B", "B", "Ta", "Ta", "Ta", "Ta", "Ta", "Ta", "Ta", "Ta", "B", "B", "B", "B", "B", "B", "B", "B", "Ta", "Ta", "Ta", "Ta", "Ta", "Ta", "Ta", "Ta", "B", "B", "B", "B", "B", "B", "B", "B", "Ta", "Ta", "Ta", "Ta"], "cartesian_positions_angstrom": [[-1.649, 7.985, -15.318], [2.906, 4.928, -15.322], [2.901, 7.99, -15.318], [-1.652, 4.917, -15.309], [0.554, 4.946, -14.405], [0.549, 1.865, -14.398], [0.554, 7.992, -14.39], [0.554, 11.041, -14.397], [4.171, 6.461, -14.055], [-0.386, 6.468, -14.028], [-0.404, 3.372, -14.006], [-0.386, 9.51, -14.022], [1.797, 3.408, -13.201], [1.865, 6.496, -13.167], [-2.751, 6.455, -13.155], [1.845, 9.527, -13.154], [-0.465, 4.983, -12.28], [-0.503, 11.055, -12.288], [-0.557, 7.932, -12.193], [-0.44, 1.782, -12.207], [-3.804, 6.33, -11.223], [2.85, 6.362, -10.879], [-0.168, 6.378, -10.677], [1.456, 3.472, -10.501], [-1.728, 3.49, -10.331], [-0.055, 9.588, -10.122], [-1.628, 8.364, -9.999], [-0.147, 2.313, -10.036], [1.428, 8.515, -9.658], [1.476, 6.604, -9.558], [-0.123, 0.493, -9.468], [-1.499, 6.639, -9.277], [1.468, 4.701, -8.895], [-1.623, 4.748, -8.804], [-0.049, 10.884, -8.754], [2.98, 6.756, -8.113], [-3.108, 6.789, -8.154], [-0.016, 6.75, -8.041], [2.99, 4.861, -7.441], [-0.017, 4.831, -7.458], [-3.074, 4.861, -7.392], [-1.534, 9.063, -7.155], [-0.042, 2.936, -7.154], [1.491, 9.105, -7.004], [3.0, 8.091, -6.809], [1.487, 1.991, -6.816], [-0.014, 8.105, -6.767], [-1.532, 5.223, -6.256], [-0.037, 11.363, -6.245], [1.494, 5.17, -6.27], [3.035, 7.623, -5.03], [-0.008, 7.614, -5.009], [-3.043, 7.643, -5.043], [-1.519, 4.751, -4.484], [0.0, 10.878, -4.484], [1.519, 4.751, -4.484], [-1.519, 9.885, -4.196], [0.0, 3.757, -4.196], [1.519, 9.885, -4.196], [-1.519, 7.976, -3.866], [0.0, 1.848, -3.866], [1.519, 7.976, -3.866], [-1.519, 6.085, -3.178], [0.0, 12.213, -3.178], [1.519, 6.085, -3.178], [3.038, 8.141, -2.462], [0.0, 8.141, -2.462], [-3.038, 8.141, -2.462], [3.038, 6.251, -1.775], [0.0, 6.251, -1.775], [-3.038, 6.251, -1.775], [3.038, 4.341, -1.445], [0.0, 4.341, -1.445], [-3.038, 4.341, -1.445], [-1.519, 3.348, -1.156], [0.0, 9.476, -1.156], [1.519, 3.348, -1.156], [-1.519, 6.604, -0.616], [0.0, 0.476, -0.616], [1.519, 6.604, -0.616], [-1.519, 2.88, 0.616], [0.0, 9.008, 0.616], [1.519, 2.88, 0.616], [-1.519, 6.136, 1.156], [0.0, 0.008, 1.156], [1.519, 6.136, 1.156], [3.038, 5.143, 1.445], [0.0, 5.143, 1.445], [-3.038, 5.143, 1.445], [-1.519, 9.361, 1.775], [0.0, 3.233, 1.775], [1.519, 9.361, 1.775], [-1.519, 7.471, 2.462], [0.0, 1.343, 2.462], [1.519, 7.471, 2.462], [-1.519, 3.399, 3.178], [0.0, 9.527, 3.178], [1.519, 3.399, 3.178], [3.038, 7.636, 3.866], [0.0, 7.636, 3.866], [-3.038, 7.636, 3.866], [3.038, 5.727, 4.196], [0.0, 5.727, 4.196], [-3.038, 5.727, 4.196], [-1.519, 4.734, 4.484], [0.0, 10.861, 4.484], [1.519, 4.734, 4.484], [-1.51, 7.999, 5.008], [0.005, 1.862, 5.029], [1.524, 7.969, 5.042], [-1.476, 4.249, 6.245], [0.018, 10.387, 6.254], [1.55, 4.314, 6.27], [-1.5, 7.506, 6.765], [1.556, 7.491, 6.814], [0.044, 1.394, 6.807], [-3.006, 6.507, 7.0], [3.085, 6.548, 7.152], [0.02, 6.549, 7.156], [-2.996, 4.623, 7.388], [3.062, 4.654, 7.456], [0.056, 4.623, 7.442], [-1.494, 8.862, 8.039], [1.6, 8.821, 8.15], [0.07, 2.728, 8.113], [-1.459, 4.726, 8.753], [0.115, 10.863, 8.796], [1.584, 4.782, 8.894], [-0.008, 8.972, 9.27], [-1.385, 2.861, 9.462], [1.583, 2.878, 9.556], [-2.926, 7.094, 9.65], [3.207, 7.17, 10.03], [0.129, 7.252, 10.0], [-1.446, 6.022, 10.122], [-4.329, 5.992, 10.32], [1.603, 6.012, 10.502], [-1.327, 9.235, 10.674], [0.223, 3.115, 10.883], [-2.234, 3.155, 11.221], [-1.033, 1.576, 12.202], [-0.917, 7.679, 12.186], [-0.969, 4.556, 12.283], [-1.011, 10.63, 12.274], [1.278, 9.156, 13.149], [-3.317, 6.085, 13.149], [1.22, 2.987, 13.164], [1.288, 6.074, 13.196], [-1.085, 6.101, 14.016], [3.49, 6.112, 14.0], [-1.086, 9.143, 14.022], [-1.084, 3.023, 14.049], [-2.025, 4.571, 14.391], [-2.024, 7.619, 14.385], [2.538, 7.619, 14.392], [2.533, 4.537, 14.4], [0.183, 10.694, 15.302], [0.188, 1.494, 15.312], [0.183, 4.554, 15.316], [0.181, 7.626, 15.311], [-2.127, 3.025, 16.231], [-2.124, 6.09, 16.24], [-2.123, 9.15, 16.242], [2.436, 6.088, 16.235], [0.081, 9.155, 17.137], [-4.475, 6.089, 17.14], [0.08, 3.024, 17.141], [0.08, 6.09, 17.138], [-0.868, 7.62, 17.52], [-0.868, 10.684, 17.519], [-0.871, 1.493, 17.519], [-0.869, 4.559, 17.519], [-3.211, 7.621, 18.422], [1.345, 4.557, 18.422], [1.344, 7.62, 18.424], [-3.21, 4.557, 18.426], [-0.967, 3.025, 19.337], [-0.964, 6.09, 19.339], [-0.965, 9.152, 19.341], [3.592, 6.088, 19.34], [1.25, 9.15, 20.244], [-3.306, 6.088, 20.244], [1.248, 3.025, 20.243], [1.248, 6.09, 20.243], [0.3, 7.62, 20.624], [0.3, 10.686, 20.621], [0.297, 1.493, 20.622], [0.299, 4.554, 20.625], [-2.059, 7.622, 21.528], [2.501, 4.559, 21.521], [2.502, 7.619, 21.523], [-2.053, 4.557, 21.532]]}}], "notes_on_the_results": {"notes": ["at electron barriers under 0.31 eV the Fermi level is inside r²SCAN's own conduction band, whose electrons may hold the barrier up", "the search could add or remove atoms at the chemical potentials given, as if from a reservoir, and the interface energy includes what that gained; had the two crystals been their only source, with pure elements left over, the same cells would give 3.23 J/m², or less if those elements reacted in turn", "the valence edge is the highest level on the k-mesh, without spin–orbit coupling, so the gap and the hole barrier may be a little over this method's converged values"]}, "run_times": ["structure search with the learned potential PET-MAD, 3 runs (181 to 192 atoms): 724 to 1,470 s each on 16 vCPUs (AMD EPYC).", "r²SCAN relaxation (192 atoms): 177 s on 16 vCPUs (Intel Xeon).", "r²SCAN single point (192 atoms): 1,275 s on 16 vCPUs (Intel Xeon)."]}